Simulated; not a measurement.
{"title": "First ligand exchange, on hydroxylated α-Al₂O₃(0001), with 15.3 bridging OH per nm²: Ni(iPr-amd)₂ binds at O–H and loses iPr-amd as HiPr-amd", "sort": "first ligand exchange", "process": "Steps of this sort occur in a precursor's half-cycle of atomic layer deposition. These molecules and this surface are one of many combinations that were calculated for comparison, and need not be a working process.", "equation": "O–H* + Ni(iPr-amd)₂ → O–Ni(iPr-amd)* + HiPr-amd", "notation": "A star marks what is bound to the surface. iPr-amd is N,N'-diisopropylacetamidinato.", "surface": "hydroxylated α-Al₂O₃(0001), with 15.3 bridging OH per nm²", "molecules": ["Ni(iPr-amd)₂, bis(N,N'-diisopropylacetamidinato)nickel", "HiPr-amd, N,N'-diisopropylacetamidine"], "series": [{"series": "on several surfaces: Ni(iPr-amd)₂ binds at X–H and loses iPr-amd as HiPr-amd", "what_changes": "the surface", "here": "hydroxylated α-Al₂O₃(0001), with 15.3 bridging OH per nm²"}, {"series": "on hydroxylated α-Al₂O₃(0001), with 15.3 bridging OH per nm²: M(iPr-amd)₂ binds at O–H and loses iPr-amd as HiPr-amd", "what_changes": "the central atom M", "here": "Ni"}, {"series": "on hydroxylated α-Al₂O₃(0001), with 15.3 bridging OH per nm²: NiL₂ binds at O–H and loses L as HL", "what_changes": "the ligand L", "here": "iPr-amd"}], "method": {"slab": "The slab was cut from the bulk crystal, with 4 Al–O₃–Al layers, of which the lowest is held. Each outer Al was replaced by three H. Its back is bare and relaxed. The cell has r²SCAN+rVV10's own lattice constants. For this record DFT relaxed all but the 35 held atoms of the slab's 154 (Al₄₉H₂₁O₈₄), in a periodic cell of 12.58 by 12.58 Å at 120° (1.37 nm²) that is 27.5 Å high.", "dft": "Plane-wave PAW DFT in our DFT code, with a cutoff of 540 eV (around which the plane waves fade out), the Γ point alone, Gaussian smearing of 0.01 eV and a dipole correction. Each gas is one molecule in a box, at the same cutoff. Structures were converged on r²SCAN+rVV10's own forces, to 0.03 eV/Å unless a doubt says otherwise, by our optimiser, in which a learned potential only chooses the next point. Each energy is then a single point with a search for lower electronic states, magnetic ones included. The values in HSE06-D3(BJ), rev-vdW-DF2, RPBE and ωB97M-V are such single points on r²SCAN+rVV10's structures, and not those methods' own minima or saddles. RPBE has no dispersion term, so can put a state that dispersion binds, as it does a large adsorbed molecule, far too high.", "search": "Paths were searched with the potential PET-MAD (PET-MAD-S 1.6, learned from r²SCAN without spin), with D3(BJ) added. From 28 choices of reacting atoms it relaxed 329 poses with the bonds half made, tried to climb from 41 of them to saddles, and drove the bonds from 20 other starts, and found 35 paths, repeats included. The choices were of these sorts: at an OH bonded to two Al, with that group's own hydrogen; at an OH bonded to two Al, with the proton of a neighbour, an OH bonded to two Al; at an OH bonded to two Al, with that group's own hydrogen, from a start that also touches an OH bonded to two Al. A second learned potential made 192 further searches for saddles and relaxed 200 poses of the adsorbed gas. The path that is given began as the second potential's proposal. 3 of the lowest paths were then tried in DFT. The record gives one that runs downhill from the gas if there is one, and otherwise the lowest, preferring those without side reactions. Each saddle has a negative curvature in DFT, and was followed down on both sides. A lower path, or another reaction altogether, may exist. Any barrier between the gas and the path's start wasn't searched for in DFT.", "zero_point_terms": "They are harmonic, from the vibrations of 14 atoms at and around the reacting bonds, with all the others held. Each is for r²SCAN+rVV10's own states, and needn't suit a method whose value is between others. None is given for a value whose free molecule isn't wholly among those atoms.", "warnings": "The optimiser's points go through the program's interface for dynamics, which can warn of a trajectory's energy whenever the search jumps to an unrelated structure. A real change of electronic state at a given structure shows against its single point, and is then listed as a doubt."}, "known_errors": ["This sort of step missed our check against measurements. Against 4 measured apparent activation energies, of silanes with silica's OH and of water with Al–CH₃, with zero-point terms added, r²SCAN+rVV10 was off by 0.27 eV on average (31% of their mean size), and too low in 2. On the same structures the error was 0.26 eV (30%) in HSE06-D3(BJ), 0.28 eV (33%) in rev-vdW-DF2, 0.48 eV (56%) in RPBE. Of 5 differences over 0.3 eV between those cases, r²SCAN+rVV10 had the right sign in 3, and was off by 0.45 eV (55%) on average. One reference was measured in supercritical CO₂, and one is our slope through two measured rates. No barrier of a metal precursor, or on a nitride, was checked. As a rough test of energies, one molecule's ligand exchanges in r²SCAN+rVV10 released this share of a whole cycle's measured heat, which includes the film's condensation: 72% for Al₂O₃.", "In 97 random steps of this kind, searched with one potential, a second search with twice the tries found a path more than 0.1 eV lower, or one with no barrier, in 16, where barriers averaged 0.9 eV. Three slower ones hadn't ended, and neither search can find a mechanism that wasn't among its routes.", "On our structures, mostly of non-metals, VASP's single points repeated 133 of r²SCAN+rVV10's barriers to 0.008 eV on average (1% of their mean size), and 159 reaction energies to 0.012 eV (1%). A finer k-mesh moved such values by under 0.01 eV on average (under 1%), and by 0.17 eV at most.", "Energies are electronic ones, extrapolated to no smearing, with no zero-point, thermal or entropy terms and no spin–orbit coupling. They hold for this slab and coverage, and the slab's size wasn't varied for this case."], "doubts": ["Some of these results are doubtful; see the notes after them."], "reacting_bonds": {"site_and_mechanism": "at an OH bonded to two Al, with that group's own hydrogen", "bonds_to_form": ["H135–N186", "Ni155–O114"], "bonds_to_break": ["O114–H135"], "bonds_free_to_break_or_stay": ["Ni155–N186", "Ni155–N189"]}, "outcome": "One saddle was found on the path. The path's largest rise is from the adsorbed complex to the products apart.", "values": [{"quantity": "barrier", "definition": "The energy of the saddle less that of the adsorbed complex. The path itself starts 0.42 eV above the latter, and no barrier between those two was calculated.", "eV": {"r²SCAN+rVV10": 0.6, "HSE06-D3(BJ)": 0.52, "rev-vdW-DF2": 1.36, "RPBE": 1.62, "ωB97M-V": 0.49}, "agreement": "The slab's 4 methods with dispersion span 0.87 eV, or 145% of r²SCAN+rVV10's value.", "zero_point_term_to_add_eV": {"r²SCAN+rVV10": -0.13}}, {"quantity": "saddle's energy from the gas", "definition": "The energy of the saddle less that of the reactants apart. It's negative where the saddle lies below the gas's level.", "eV": {"r²SCAN+rVV10": -0.88, "HSE06-D3(BJ)": -0.91, "rev-vdW-DF2": -0.46, "RPBE": 2.71, "ωB97M-V": -1.02}, "agreement": "The slab's 4 methods with dispersion agree on the sign, and span 0.56 eV, or 64% of r²SCAN+rVV10's value. RPBE, without dispersion, has the opposite sign to r²SCAN+rVV10."}, {"quantity": "reverse barrier", "definition": "The energy of the saddle less that of the path's end.", "eV": {"r²SCAN+rVV10": 0.51, "HSE06-D3(BJ)": 0.6, "rev-vdW-DF2": 0.57, "RPBE": 0.76, "ωB97M-V": 0.61}, "agreement": "The slab's 4 methods with dispersion span 0.10 eV, or 20% of r²SCAN+rVV10's value.", "zero_point_term_to_add_eV": {"r²SCAN+rVV10": -0.16}}, {"quantity": "largest rise", "definition": "Each method's own largest rise from one state to a later one, between the reactants and the products, among the states that it calculated. In r²SCAN+rVV10 it's from the adsorbed complex to the products apart.", "eV": {"r²SCAN+rVV10": 1.33, "HSE06-D3(BJ)": 1.21, "rev-vdW-DF2": 1.89, "RPBE": 2.71, "ωB97M-V": 1.35}, "agreement": "The slab's 4 methods with dispersion span 0.68 eV, or 51% of r²SCAN+rVV10's value."}, {"quantity": "adsorption energy", "definition": "The energy of the adsorbed complex less that of the reactants apart. It's negative where the gas binds, before it reacts. Only places near the reacting sites were searched.", "eV": {"r²SCAN+rVV10": -1.48, "HSE06-D3(BJ)": -1.44, "rev-vdW-DF2": -1.82, "RPBE": 1.08, "ωB97M-V": -1.51}, "agreement": "The slab's 4 methods with dispersion agree on the sign, and span 0.38 eV, or 26% of r²SCAN+rVV10's value. RPBE, without dispersion, has the opposite sign to r²SCAN+rVV10."}, {"quantity": "reaction energy", "definition": "The energy of the products apart less that of the reactants apart. It's negative where the step releases energy. The surface after was relaxed from this path's end, and may not be in its lowest form.", "eV": {"r²SCAN+rVV10": -0.15, "HSE06-D3(BJ)": -0.3, "rev-vdW-DF2": 0.06, "RPBE": 0.87, "ωB97M-V": -0.27}, "agreement": "The slab's 4 methods with dispersion disagree on the sign, and span 0.36 eV, or 240% of r²SCAN+rVV10's value. RPBE, without dispersion, has the opposite sign to r²SCAN+rVV10."}, {"quantity": "reaction energy to the lowest product found", "definition": "The same equation's energy, to the lowest product of a separate search over sites and conformers, which a learned potential proposed and DFT relaxed. No path to that product was calculated. This case's series take this value. Its route or site, before it relaxed: at an OH bonded to two Al, with that group's own hydrogen. In it O128 is bonded to Al109, Al100 and Ni155; Ni155 is bonded to O128, O116, O124, N189 and N186.", "eV": {"r²SCAN+rVV10": -0.68, "HSE06-D3(BJ)": -0.82, "rev-vdW-DF2": -0.27, "RPBE": 0.75, "ωB97M-V": -0.84}, "agreement": "The slab's 4 methods with dispersion agree on the sign, and span 0.57 eV, or 84% of r²SCAN+rVV10's value. RPBE, without dispersion, has the opposite sign to r²SCAN+rVV10."}, {"quantity": "reaction energy before anything leaves", "definition": "The energy of the path's end less that of the reactants apart.", "eV": {"r²SCAN+rVV10": -1.39, "HSE06-D3(BJ)": -1.51, "rev-vdW-DF2": -1.03, "RPBE": 1.95, "ωB97M-V": -1.62}, "agreement": "The slab's 4 methods with dispersion agree on the sign, and span 0.59 eV, or 42% of r²SCAN+rVV10's value. RPBE, without dispersion, has the opposite sign to r²SCAN+rVV10."}, {"quantity": "desorption energy of what leaves", "definition": "The energy of the products apart less that of the path's end. It includes the surface's relaxation afterwards, and no barrier to it was searched for.", "eV": {"r²SCAN+rVV10": 1.24, "HSE06-D3(BJ)": 1.21, "rev-vdW-DF2": 1.09, "RPBE": -1.08, "ωB97M-V": 1.35}, "agreement": "The slab's 4 methods with dispersion agree on the sign, and span 0.26 eV, or 21% of r²SCAN+rVV10's value. RPBE, without dispersion, has the opposite sign to r²SCAN+rVV10."}], "rate_constants": {"about": "log₁₀ of rates in s⁻¹ over one saddle at one site, by harmonic transition-state theory. Each takes its method's energies, and r²SCAN+rVV10's quantum vibrations of the atoms that the zero-point terms cover, with those under 50 cm⁻¹ raised to that. The spread is that of the methods with dispersion. It isn't the whole error, since tunnelling, other paths, anharmonic motion and the other atoms' entropy are left out. None is given where a barrier is too low for the theory, or from a molecule that the method binds by under 3kT. They haven't been checked against measurements, and aren't rates of growth or etching.", "tables": [{"of": "From the adsorbed complex over the saddle. The molecule can desorb instead, so this doesn't rank gases by how readily they react. The products lie above this saddle, so the whole step can be far slower.", "rates": [{"celsius": 100, "log10_per_second": {"r²SCAN+rVV10": 6.7, "HSE06-D3(BJ)": 7.7, "rev-vdW-DF2": -3.6, "RPBE": null, "ωB97M-V": 8.1}, "spread_in_decades": 11.7}, {"celsius": 200, "log10_per_second": {"r²SCAN+rVV10": 8.1, "HSE06-D3(BJ)": 8.9, "rev-vdW-DF2": -0.1, "RPBE": null, "ωB97M-V": 9.2}, "spread_in_decades": 9.3}, {"celsius": 300, "log10_per_second": {"r²SCAN+rVV10": 9.0, "HSE06-D3(BJ)": 9.6, "rev-vdW-DF2": 2.3, "RPBE": null, "ωB97M-V": 9.9}, "spread_in_decades": 7.6}, {"celsius": 400, "log10_per_second": {"r²SCAN+rVV10": 9.6, "HSE06-D3(BJ)": 10.2, "rev-vdW-DF2": 3.9, "RPBE": null, "ωB97M-V": 10.4}, "spread_in_decades": 6.5}]}, {"of": "Backwards from the path's end over the saddle. The molecule can desorb instead, so this doesn't rank gases by how readily they react.", "rates": [{"celsius": 100, "log10_per_second": {"r²SCAN+rVV10": 8.0, "HSE06-D3(BJ)": 6.8, "rev-vdW-DF2": 7.2, "RPBE": null, "ωB97M-V": 6.7}, "spread_in_decades": 1.3}, {"celsius": 200, "log10_per_second": {"r²SCAN+rVV10": 9.1, "HSE06-D3(BJ)": 8.2, "rev-vdW-DF2": 8.5, "RPBE": null, "ωB97M-V": 8.1}, "spread_in_decades": 1.0}, {"celsius": 300, "log10_per_second": {"r²SCAN+rVV10": 9.8, "HSE06-D3(BJ)": 9.0, "rev-vdW-DF2": 9.3, "RPBE": null, "ωB97M-V": 9.0}, "spread_in_decades": 0.8}, {"celsius": 400, "log10_per_second": {"r²SCAN+rVV10": 10.3, "HSE06-D3(BJ)": 9.7, "rev-vdW-DF2": 9.9, "RPBE": null, "ωB97M-V": 9.6}, "spread_in_decades": 0.7}]}]}, "notes": ["HSE06-D3(BJ)'s values are less sure, since the program warned of the saddle, the path's end and the surface after the step (dispersion reference change)."], "states": {"about": "All of these are r²SCAN+rVV10's, unless a key names another method. An atom's number is its place in the cell, and a bonded neighbour is any atom within about 1.3 times the sum of the covalent radii, which at a saddle can be a mere contact. Energies count from the surface before the step, with any arriving gas far away. An imaginary wavenumber is from DFT's curvature along a direction that the optimiser's model gave, so its size is a lower limit. Stiff vibrations are the harmonic ones above 1300 cm⁻¹, of the atoms around the reacting bonds alone. Atoms' moments are Hirshfeld's. A slab's gap and edges are those of the whole thin slab at its k-points, surface states and underside included, so they aren't the material's own. Where a molecule has no bound empty level, its LUMO is a state of its box. The dipole is the whole cell's, and is positive where its positive end is on top.", "in_order": [{"state": "the surface before the step", "is": "a minimum", "lengths_Å": {"O114–H135": 0.96}, "stiff_vibrations_per_cm": [3836], "bonded_neighbours_Å": {"O114": "H135 0.96, Al110 1.83, Al100 1.94", "H135": "O114 0.96"}, "bader_charges_e": {"O114": -1.43, "H135": 0.57}, "gap_eV": {"r²SCAN+rVV10": 5.0, "HSE06-D3(BJ)": 5.69}, "band_edges_from_the_vacuum_eV": {"r²SCAN+rVV10": {"highest_filled": -5.57, "lowest_empty": -0.57}, "HSE06-D3(BJ)": {"highest_filled": -6.32, "lowest_empty": -0.63}}, "dipole_e_Å": 0.84}, {"state": "the arriving gas", "is": "a molecule of NiC₁₆H₃₄N₄", "lengths_Å": {"Ni155–N186": 1.97, "Ni155–N189": 2.01}, "stiff_vibrations_per_cm": [1322, 1331, 1462, 1533, 2939, 2955], "bonded_neighbours_Å": {"Ni155": "N186 1.97, N159 1.97, N162 2.01, N189 2.01", "N186": "C187 1.34, C184 1.45, Ni155 1.97", "N189": "C187 1.32, C190 1.44, Ni155 2.01"}, "bader_charges_e": {"Ni155": 1.12, "N186": -1.28, "N189": -1.3}, "moments_muB": {"molecule": 2.0, "Ni155": 1.64}, "homo_lumo_gap_eV": {"r²SCAN+rVV10": 1.86, "HSE06-D3(BJ)": 3.65}}, {"state": "the adsorbed complex", "is": "a minimum off the path, the lowest that was found with the gas whole, which may lie at another site", "energy_eV": -1.48, "lengths_Å": {"Ni155–N186": 1.97, "Ni155–N189": 1.92, "N189–H143": 2.19, "N186–H134": 2.3}, "stiff_vibrations_per_cm": [1302, 1323, 1368, 1448, 1515, 2952, 3050, 3718], "bonded_neighbours_Å": {"H134": "O113 0.96", "H143": "O123 0.97", "Ni155": "N159 1.91, N189 1.92, N162 1.95, N186 1.97", "N186": "C187 1.32, C184 1.47, Ni155 1.97", "N189": "C187 1.35, C190 1.47, Ni155 1.92"}, "bader_charges_e": {"H134": 0.58, "H143": 0.58, "Ni155": 0.93, "N186": -1.26, "N189": -1.19, "sum over the atoms from the gas": 0.04}, "gap_eV": {"r²SCAN+rVV10": 2.0, "HSE06-D3(BJ)": 4.1}, "dipole_e_Å": 0.91}, {"state": "the path's start", "is": "a minimum", "energy_eV": -1.06, "lengths_Å": {"H135–N186": 1.73, "Ni155–O114": 2.94, "O114–H135": 1.01, "Ni155–N186": 3.11, "Ni155–N189": 1.98}, "other_bonds_since_the_reactants": "Al110–Ni155 formed"}, {"state": "the saddle", "is": "a saddle", "energy_eV": -0.88, "lengths_Å": {"H135–N186": 1.26, "Ni155–O114": 2.75, "O114–H135": 1.28, "Ni155–N186": 3.09, "Ni155–N189": 1.99}, "angles_deg": {"O114–H135–N186": 173, "Ni155–N186–H135": 56, "H135–O114–Ni155": 70, "N186–Ni155–O114": 51, "N189–Ni155–O114": 85}, "imaginary_wavenumber_per_cm": 956, "bonded_neighbours_Å": {"O114": "Al110 1.78, Al100 1.90", "H135": "N186 1.26", "Ni155": "N189 1.99, N162 2.04, N159 2.19, O124 2.16, O129 2.21", "N186": "H135 1.26, C187 1.34, C184 1.48", "N189": "C187 1.32, C190 1.47, Ni155 1.99"}, "bader_charges_e": {"O114": -1.56, "H135": 0.57, "Ni155": 1.23, "N186": -1.27, "N189": -1.25}, "moments_muB": {"cell": 2.0, "Ni155": 1.66}, "gap_eV": {"r²SCAN+rVV10": 2.11, "HSE06-D3(BJ)": 3.83}, "dipole_e_Å": 0.85, "other_bonds_since_the_reactants": "O124–Ni155 and O129–Ni155 formed"}, {"state": "the path's end", "is": "a minimum", "energy_eV": -1.39, "lengths_Å": {"H135–N186": 1.02, "Ni155–O114": 1.88, "O114–H135": 3.33, "Ni155–N186": 3.39, "Ni155–N189": 2.07}, "bonded_neighbours_Å": {"O114": "Al110 1.79, Al100 1.89, Ni155 1.88", "H135": "N186 1.02", "Ni155": "O114 1.88, N189 2.07, N162 2.09, N159 2.10", "N186": "H135 1.02, C187 1.35, C184 1.47", "N189": "C187 1.31, C190 1.48, Ni155 2.07"}, "bader_charges_e": {"O114": -1.53, "H135": 0.47, "Ni155": 1.2, "N186": -1.26, "N189": -1.25}, "moments_muB": {"cell": 2.0, "Ni155": 1.65}, "gap_eV": {"r²SCAN+rVV10": 2.22, "HSE06-D3(BJ)": 3.92}, "dipole_e_Å": 1.09}, {"state": "the surface after the step", "is": "a minimum", "lengths_Å": {"Ni155–O114": 1.88}, "bonded_neighbours_Å": {"O114": "Al110 1.79, Al100 1.89, Ni155 1.88", "Ni155": "O114 1.88, O129 2.11, N159 2.02, N162 2.06"}, "bader_charges_e": {"O114": -1.53, "Ni155": 1.2}, "moments_muB": {"cell": 2.0, "Ni155": 1.68}, "gap_eV": {"r²SCAN+rVV10": 1.88, "HSE06-D3(BJ)": 3.71}, "band_edges_from_the_vacuum_eV": {"r²SCAN+rVV10": {"highest_filled": -4.34, "lowest_empty": -2.46}, "HSE06-D3(BJ)": {"highest_filled": -5.0, "lowest_empty": -1.29}}, "dipole_e_Å": 0.93, "other_bonds_since_the_reactants": "O129–Ni155 formed"}, {"state": "the leaving gas", "is": "a molecule of C₈H₁₈N₂", "lengths_Å": {"H135–N186": 1.01}, "stiff_vibrations_per_cm": [1349, 1366, 1512, 1670, 2943, 3055, 3606], "bonded_neighbours_Å": {"H135": "N186 1.01", "N186": "H135 1.01, C187 1.37, C184 1.46", "N189": "C187 1.28, C190 1.45"}, "bader_charges_e": {"H135": 0.38, "N186": -1.21, "N189": -1.26}, "homo_lumo_gap_eV": {"r²SCAN+rVV10": 4.92, "HSE06-D3(BJ)": 5.2}}]}, "structures": {"about": "Positions in Å of the reacting groups and the atoms that hold them, with the vacuum along +z. The slab is periodic in its plane, so two bonded atoms may be printed a cell apart. The minima and saddles are r²SCAN+rVV10's.", "the path's start": "Al100 1.79 5.18 11.43; Al110 2.68 7.75 11.71; O114 1.56 6.66 12.58; O124 4.20 7.47 12.75; O129 2.35 9.28 12.67; H135 1.41 6.47 13.56; Ni155 3.12 8.20 14.55; C156 6.21 11.31 15.68; C157 5.82 9.88 16.08; C158 6.87 8.90 15.59; N159 4.48 9.53 15.58; C160 3.41 10.00 16.23; C161 3.48 10.98 17.38; N162 2.25 9.53 15.79; C163 1.05 9.67 16.60; C164 1.05 8.66 17.75; C165 -0.18 9.49 15.73; H166 6.23 11.42 14.60; H167 7.19 11.57 16.09; H168 5.49 12.04 16.05; H169 5.82 9.83 17.18; H170 7.87 9.27 15.84; H171 6.76 7.93 16.07; H172 6.81 8.75 14.52; H173 2.86 10.65 18.21; H174 4.48 11.14 17.75; H175 3.08 11.95 17.05; H176 1.01 10.68 17.02; H177 0.14 8.73 18.34; H178 1.12 7.65 17.33; H179 1.91 8.80 18.41; H180 -0.13 8.51 15.24; H181 -1.09 9.52 16.33; H182 -0.26 10.28 14.98; C183 -0.96 6.01 16.73; C184 -0.26 5.37 15.53; C185 -0.33 3.84 15.67; N186 1.04 5.97 15.17; C187 2.16 5.77 15.85; C188 2.22 4.73 16.95; N189 3.24 6.50 15.54; C190 4.59 6.14 15.99; C191 4.93 6.64 17.40; C192 4.99 4.67 15.78; H193 -1.96 5.57 16.84; H194 -0.43 5.85 17.67; H195 -1.08 7.08 16.59; H196 -0.88 5.61 14.66; H197 0.29 3.31 14.94; H198 -0.05 3.48 16.66; H199 -1.37 3.52 15.51; H200 3.08 4.86 17.60; H201 1.33 4.80 17.57; H202 2.25 3.72 16.54; H203 5.23 6.72 15.31; H204 5.99 6.48 17.61; H205 4.36 6.12 18.17; H206 4.71 7.70 17.47; H207 4.71 4.02 16.61; H208 4.52 4.29 14.87; H209 6.08 4.60 15.68", "the saddle": "Al100 1.79 5.20 11.47; Al110 2.64 7.71 11.73; O114 1.59 6.65 12.68; O124 4.21 7.47 12.74; O129 2.36 9.29 12.67; H135 1.30 6.33 13.89; Ni155 3.07 8.16 14.44; C156 6.11 11.29 15.66; C157 5.75 9.86 16.05; C158 6.83 8.90 15.58; N159 4.42 9.49 15.55; C160 3.34 9.93 16.19; C161 3.39 10.91 17.35; N162 2.19 9.45 15.75; C163 0.99 9.61 16.55; C164 0.97 8.58 17.69; C165 -0.25 9.46 15.68; H166 6.16 11.41 14.58; H167 7.08 11.57 16.09; H168 5.38 12.01 16.02; H169 5.74 9.80 17.15; H170 7.81 9.31 15.81; H171 6.75 7.93 16.07; H172 6.77 8.73 14.50; H173 2.78 10.56 18.18; H174 4.40 11.08 17.71; H175 2.98 11.87 17.03; H176 0.96 10.61 16.99; H177 0.06 8.65 18.28; H178 1.05 7.58 17.27; H179 1.82 8.73 18.36; H180 -0.21 8.49 15.17; H181 -1.16 9.49 16.29; H182 -0.32 10.27 14.95; C183 -0.99 5.97 16.53; C184 -0.24 5.30 15.38; C185 -0.31 3.77 15.58; N186 1.07 5.89 15.04; C187 2.18 5.73 15.77; C188 2.21 4.71 16.88; N189 3.23 6.48 15.49; C190 4.58 6.17 15.98; C191 4.85 6.69 17.40; C192 5.02 4.71 15.80; H193 -1.99 5.53 16.61; H194 -0.50 5.83 17.50; H195 -1.10 7.04 16.37; H196 -0.83 5.51 14.49; H197 0.31 3.21 14.88; H198 -0.05 3.46 16.59; H199 -1.35 3.46 15.42; H200 3.05 4.84 17.54; H201 1.30 4.78 17.47; H202 2.25 3.70 16.47; H203 5.22 6.76 15.32; H204 5.91 6.57 17.65; H205 4.28 6.15 18.16; H206 4.60 7.74 17.46; H207 4.74 4.06 16.63; H208 4.59 4.31 14.88; H209 6.12 4.67 15.72", "the path's end": "Al100 1.80 5.21 11.48; Al110 2.67 7.74 11.77; O114 1.60 6.64 12.69; O124 4.27 7.43 12.59; O129 2.27 9.30 12.63; H135 -1.04 5.60 14.43; Ni155 1.40 7.18 14.48; C156 4.21 10.16 15.68; C157 3.91 8.75 16.19; C158 4.97 7.77 15.71; N159 2.57 8.32 15.80; C160 1.50 8.91 16.28; C161 1.53 9.94 17.39; N162 0.36 8.52 15.70; C163 -0.88 8.73 16.45; C164 -1.00 7.75 17.62; C165 -2.07 8.60 15.53; H166 4.06 10.20 14.60; H167 5.25 10.45 15.89; H168 3.56 10.91 16.13; H169 3.97 8.77 17.30; H170 5.96 8.12 16.01; H171 4.82 6.78 16.15; H172 4.94 7.68 14.63; H173 0.81 9.70 18.17; H174 2.51 10.01 17.85; H175 1.26 10.92 17.00; H176 -0.89 9.75 16.85; H177 -1.91 7.93 18.20; H178 -1.03 6.73 17.24; H179 -0.14 7.82 18.29; H180 -2.05 7.61 15.06; H181 -3.01 8.69 16.08; H182 -2.06 9.37 14.75; C183 -3.23 5.13 16.60; C184 -2.43 4.45 15.49; C185 -2.50 2.92 15.65; N186 -1.09 5.03 15.27; C187 0.08 4.78 15.91; C188 0.02 3.78 17.03; N189 1.16 5.42 15.54; C190 2.50 5.02 16.02; C191 2.81 5.49 17.45; C192 2.84 3.55 15.79; H193 -4.24 4.71 16.62; H194 -2.78 4.98 17.58; H195 -3.31 6.21 16.43; H196 -2.92 4.67 14.54; H197 -1.72 2.40 15.09; H198 -2.41 2.61 16.69; H199 -3.47 2.59 15.28; H200 0.88 3.86 17.68; H201 -0.88 3.93 17.62; H202 -0.01 2.76 16.63; H203 3.17 5.58 15.36; H204 3.88 5.36 17.64; H205 2.28 4.94 18.22; H206 2.58 6.55 17.54; H207 2.39 2.88 16.52; H208 2.53 3.27 14.78; H209 3.93 3.43 15.85"}, "notes_on_the_results": {"doubts": ["The path's start lies 0.42 eV above the adsorbed complex. No path up to it was converged, so a higher saddle may lie there. Or a much easier way may start from that complex.", "The program warned of the lowest product in HSE06-D3(BJ) (dispersion reference change).", "The total spin changes between the reactants apart and the adsorbed complex. The crossing between the spin states wasn't calculated, and may lie higher or slow the step.", "In the saddle the molecule comes within 2.5 Å of its periodic image, so the values are those of a crowded layer.", "The path starts where Ni155–N186 parted already. No path up to there was converged, so a higher saddle may come first.", "This path's product lies 0.5 eV above the lowest that was found in r²SCAN+rVV10, so the rise to it is this path's alone, and the step's may be far lower."]}, "run_times": ["search for the step's paths with the learned potential PET-MAD and D3(BJ) (209 atoms): 13,694 s on 16 vCPUs (Intel Xeon).", "first guesses at the step's saddles with the learned potential PET-MAD and D3(BJ) (209 atoms): 1,036 s on 16 vCPUs (AMD EPYC).", "searches for saddles and their ends with a learned potential, and not DFT, 3 runs (209 atoms): 42 to 558 s each on one shared H100.", "turning groups about their bonds, with no energies: 5 s on 4 vCPUs (AMD EPYC).", "relaxations with a learned potential, and not DFT, 2 runs (181 to 209 atoms): 67 to 89 s each on one shared H100.", "checks of the proposed structures with the learned potential PET-MAD and D3(BJ), 2 runs (209 atoms): 259 to 690 s each on 8 vCPUs (AMD EPYC, Intel Xeon).", "r²SCAN+rVV10 relaxation in our DFT code, with the learned potential PET-MAD choosing the steps, 13 runs (154 to 209 atoms): 34 to 1,076 s each on 16 vCPUs (AMD EPYC, Intel Xeon).", "r²SCAN+rVV10 single point in our DFT code, with a search for lower electronic states, 14 runs (154 to 209 atoms): 51 to 1,071 s each on 16 vCPUs (AMD EPYC, AMD EPYC 9755, Intel Xeon, Intel Xeon 6975P-C, Intel Xeon Platinum 8488C).", "r²SCAN+rVV10 relaxation of a molecule in our DFT code, with the learned potential PET-MAD choosing the steps (55 atoms): 195 s on 16 vCPUs (AMD EPYC).", "r²SCAN+rVV10 single point of a molecule in our DFT code, with a search for lower electronic states (55 atoms): 67 s on 16 vCPUs (AMD EPYC).", "r²SCAN+rVV10 search for saddles and their ends in our DFT code, with the learned potential PET-MAD choosing the steps, 3 runs (209 atoms): 4,163 to 7,838 s each on 16 vCPUs (Intel Xeon).", "search for the lowest product with the learned potential PET-MAD and D3(BJ) (209 atoms): 1,583 s on 16 vCPUs (AMD EPYC).", "r²SCAN+rVV10 relaxation of a molecule in our DFT code, with the learned potential PET-MAD choosing the steps, 2 runs (28 atoms): 55 to 90 s each on 8 vCPUs (Intel Xeon).", "r²SCAN+rVV10 single point of a molecule in our DFT code, with a search for lower electronic states, 2 runs (28 atoms): 57 to 87 s each on 8 vCPUs (Intel Xeon).", "rev-vdW-DF2 single point in our DFT code, with a search for lower electronic states, 2 runs (154 to 181 atoms): 34 to 126 s each on 16 vCPUs (AMD EPYC, Intel Xeon).", "RPBE single point in our DFT code, with a search for lower electronic states, 2 runs (154 to 181 atoms): 23 to 92 s each on 16 vCPUs (AMD EPYC, Intel Xeon).", "HSE06-D3(BJ) single point in our DFT code, with a search for lower electronic states (181 atoms): 26 s on one H100.", "ωB97M-V single point in our DFT code, with a search for lower electronic states (181 atoms): 70 s on one H100.", "rev-vdW-DF2 single point of a molecule in our DFT code, with a search for lower electronic states (55 atoms): 66 s on 16 vCPUs (Intel Xeon).", "RPBE single point of a molecule in our DFT code, with a search for lower electronic states (55 atoms): 56 s on 16 vCPUs (AMD EPYC).", "HSE06-D3(BJ) single point of a molecule in our DFT code, with a search for lower electronic states (55 atoms): 15 s on one H100.", "ωB97M-V single point of a molecule in our DFT code, with a search for lower electronic states (55 atoms): 37 s on one H100.", "rev-vdW-DF2 single point of a molecule in our DFT code, with a search for lower electronic states (28 atoms): 38 s on 8 vCPUs (Intel Xeon).", "RPBE single point of a molecule in our DFT code, with a search for lower electronic states (28 atoms): 20 s on 8 vCPUs (Intel Xeon).", "HSE06-D3(BJ) single point of a molecule in our DFT code, with a search for lower electronic states (28 atoms): 84 s on 16 vCPUs (Intel Xeon).", "ωB97M-V single point of a molecule in our DFT code, with a search for lower electronic states (28 atoms): 153 s on 16 vCPUs (Intel Xeon).", "HSE06-D3(BJ) single point in our DFT code, with a search for lower electronic states (154 atoms): 17 s on one H200.", "ωB97M-V single point in our DFT code, with a search for lower electronic states (154 atoms): 31 s on one H200.", "rev-vdW-DF2 single points on 4 structures in our DFT code, with a search for lower electronic states (209 atoms): 480 s on 16 vCPUs (Intel Xeon 6975P-C).", "RPBE single points on 4 structures in our DFT code, with a search for lower electronic states (209 atoms): 849 s on 16 vCPUs (Intel Xeon).", "HSE06-D3(BJ) single points on 4 structures in our DFT code, with a search for lower electronic states (209 atoms): 111 s on one H100.", "ωB97M-V single points on 4 structures in our DFT code, with a search for lower electronic states (209 atoms): 297 s on one H100.", "r²SCAN+rVV10 force constants by finite differences in our DFT code, 6 runs (55 to 209 atoms): 271 to 3,994 s each on 16 vCPUs (AMD EPYC, Intel Xeon, Intel Xeon 6975P-C, Intel Xeon Platinum 8488C).", "r²SCAN+rVV10 force constants by finite differences in our DFT code (28 atoms): 556 s on 8 vCPUs (Intel Xeon)."]}